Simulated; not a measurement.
{"formula": "MgFe2Cr3O8", "space_group": "Cm", "property": "a calculation that gave no result", "of": {"calculation": "magnetocrystalline anisotropy", "settings": {"functional": "r2SCAN", "self-consistent": false}}, "method": {"name": "magnetocrystalline anisotropy, for the crystal as relaxed in r²SCAN+U (U = 2.5 eV on Fe and 1 eV on Cr)", "program": "dft"}, "notes": ["The remaining notes are on the crystal's structure and ground state.", "In our tests on oxides, the gap in r²SCAN with a U missed measured ones by 0.5 eV on average, and was about as often too wide as too narrow.", "r²SCAN+U can choose the wrong magnetic order, or give one to a crystal that really has none.", "With a U, an order of the d orbitals can distort a crystal far more than it really does."], "structure": {"cell": {"a": 10.271, "b": 5.931, "c": 5.913, "beta": 124.68}, "sites": [["Mg", "2a", 0, 0, 0], ["Fe", "2a", 0.2482, 0, 0.7503], ["Fe", "2a", 0.6233, 0, 0.8718], ["Cr", "2a", 0.6258, 0, 0.3717], ["Cr", "4b", 0.3744, 0.2502, 0.3729], ["O", "2a", 0.3856, 0, 0.6098], ["O", "2a", 0.3884, 0, 0.1606], ["O", "2a", 0.8641, 0, 0.1363], ["O", "2a", 0.8636, 0, 0.5903], ["O", "4b", 0.1105, 0.2721, 0.6047], ["O", "4b", 0.137, 0.2692, 0.1375]], "relaxed_in": "r²SCAN+U (U = 2.5 eV on Fe and 1 eV on Cr)", "starting_structure": "a calculated one from the Materials Project"}, "ground_state": {"method": "r²SCAN+U", "program": "dft", "energy_above_hull_meV_per_atom": 11, "magnetic_order": "antiferromagnetic"}, "notes_on_the_results": {"notes": ["The anisotropy is not settled, since the spins' response to spin–orbit coupling comes out unstable. An unstable response may be the method's fault, or the calculated collinear order may be no minimum.", "The remaining notes are on the crystal's structure and ground state.", "The crystal's structure is within 0.1 Å of space group R3m.", "The crystal's relaxation began in space group R3m with 14 atoms in the primitive cell, and didn't keep that symmetry."]}, "run_times": {"this_calculation": ["r²SCAN single point with force-theorem magnetic anisotropy, stopped by an error, 3 runs (28 atoms, 32 k-points, spin-polarised): 87 s to 4.9 min each on 16 vCPUs (AMD EPYC), summing to 9.9 min."]}}